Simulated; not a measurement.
{"film": "amorphous Ga₂O₃", "guest": "Ga", "charge": "+3", "method": "Plane-wave PAW DFT in our DFT code, at Γ, in fixed periodic cells with one added atom of the guest. Many starts were proposed by a learned potential, and r²SCAN found every structure here, with a cutoff of 330 eV, coarse grids and a held total spin. Energies are single points at those structures, with a free spin and the program's search for lower electronic states, in r²SCAN, r²SCAN+rVV10 and PBEsol at 570 eV, and in HSE06 and DD-PBE0 at 510 eV. (The cutoffs are smooth, and the program's warnings quote their upper ends, 10% higher.) Another method may prefer another site, spin or path than r²SCAN's. DD-PBE0 is PBE0 with 1/ε∞ of exact exchange, here 0.29. A full shell with a wide gap was tested for a magnetic state only in r²SCAN. There is no spin–orbit coupling, and no thermal or zero-point term. A cell's highest filled and lowest empty Kohn–Sham levels are given where they lie at the guest, shifted for its images, which can put them outside the gap.", "cells": "The film is modelled by 6 periodic cells, with no surface, which were chosen from 8 for a low energy and a wide gap. First the learned potential PET-MAD-S 1.6 quenched them from the melt at a median rate of about 50 K/ps, with springs to keep hot anions from pairing. r²SCAN, in an earlier build of our DFT code, then aged each by keeping whichever of over 100 local disturbances lowered it, and r²SCAN+rVV10 relaxed it to zero stress. This record uses 2 of them.", "check_against_measurements": "This film and charge haven't been checked. In the method's main check, which it missed, singly charged ions' barriers in SiO₂ and As₂Se₃ were about a quarter too low. Six looser comparisons were from 56% too low to 31% too high, and four disputed or doubtful measurements were missed by factors of 2 to 9.", "known_errors": "Cells' barriers scatter by a median 21% of their mean. A missed chain leaves a barrier too high, and a missed site too low. Searched twice as hard from another seed, 11 barriers under 2.8 eV moved by a mean of 7% (37% at worst). Higher ones are usually too high: 11 moved by a mean of 12% (39% at worst), mostly downwards. The RPA, at r²SCAN's structures, differed from 113 full shells' barriers by a mean of 4%, and VASP's r²SCAN from 14 barriers by 1%. In cells four times as large, 9 barriers at charge +1 moved by a mean of 1.4%, and 3 other saddles weren't found again. Real films have rarer and deeper traps, and other defects, than a few small cells do.", "film_alone": {"atoms_in_a_cell": {"Ga": 42, "O": 63}, "density_g_per_cm3": 5.33, "r²SCAN_permittivity_at_Γ_as_a_median_of_three_cells": {"static": 11.27, "optical": 3.47}, "gap_at_Γ_eV": {"r²SCAN": 2.6, "r²SCAN+rVV10": 2.55, "PBEsol": 1.95, "HSE06": 3.78, "DD-PBE0": 4.93}}, "definitions": "A cell's barrier is the highest top on the lowest chain of hops found that takes the guest from its lowest site to a site at least 10 Å away, and counts from the lowest site. The search, in r²SCAN, pulled the guest from the low sites in many directions, ran elastic bands between some of them, converged the saddles that mattered, and relaxed to both sides of each. The other methods were run only at the first site and r²SCAN's one or two highest tops, so they can miss their own highest. It's that atom's own barrier, with no field and no other defect. The charge is the whole cell's, and the barrier has no correction for its images. The film's strain energy is that of its atoms as they stand, with the guest taken away, over the untouched film. Its lasting change compares the last site with the first, each emptied and relaxed. Two of the film's atoms count as bonded up to 0.33 Å over their covalent radii's sum, unless both are Si, Ge, B or P and they share two or more N, O or C neighbours. A bond is listed as broken or made only if their distance also changes by over 0.5 Å, and a metal's contacts with metals, Si or Ge aren't listed.", "this_charge's_mean_energy_over_the_stablest_at_mid-gap_eV": {"r²SCAN": 0.0, "HSE06": 0.0}, "mean_barrier_eV": {"r²SCAN": 3.45, "r²SCAN+rVV10": 3.43, "PBEsol": 3.23, "HSE06": 3.52, "DD-PBE0": 3.55}, "methods_spread_percent_of_r²SCAN's": 9, "methods_agree_on_the_cells'_order": true, "rates": {"about": "log₁₀ of the rate a second of such a move, from each method's mean barrier, with an assumed prefactor of 10¹³ a second, no field, and the film and the charge unchanged. An error of 0.2 eV is 1.5 powers of ten at 400 °C.", "100 °C": {"r²SCAN": -33.6, "r²SCAN+rVV10": -33.3, "PBEsol": -30.6, "HSE06": -34.5, "DD-PBE0": -34.9, "r²SCAN's_slowest_and_fastest_cells": [-37.9, -29.2]}, "400 °C": {"r²SCAN": -12.8, "r²SCAN+rVV10": -12.7, "PBEsol": -11.2, "HSE06": -13.4, "DD-PBE0": -13.6, "r²SCAN's_slowest_and_fastest_cells": [-15.2, -10.4]}}, "by_cell": {"cell 1": {"search": "7 paths that a learned potential proposed, 205 pulls and 7 bands met 167 sites and 30 converged saddles, in 9,162 force calls, of which the last 4,715 gained little or nothing.", "barrier_eV": {"r²SCAN": 3.77, "r²SCAN+rVV10": 3.77, "PBEsol": 3.57, "HSE06": 3.76, "DD-PBE0": 3.74}, "r²SCAN": {"lowest_site": {"film's_bonds_changed": {"broken": {"Ga–O": 4}, "made": {"Ga–O": 2}}, "neighbours_Å": "O 1.82, O 1.88, O 1.89, O 1.92", "guest's_Bader_charge_e": 1.94, "cell's_moment_μB": 0, "film's_strain_energy_eV": 4.66, "atoms_within_3.6_Å_of_the_guest_xyz": "O -0.19 -0.07 -1.81; O 1.75 0.53 0.44; O -0.05 -1.55 1.08; O -0.68 1.15 1.38; Ga 1.84 -1.01 1.75; Ga 1.35 1.90 1.67; O -1.08 -2.73 -1.14; O 1.32 0.38 2.96; Ga -1.75 -0.54 -2.77; Ga -0.65 0.21 3.25; Ga 1.40 -0.48 -3.03; Ga -2.48 1.59 1.63; O 0.27 2.93 -1.79; Ga -0.14 -3.44 0.43; Ga -2.12 -2.07 1.92; O -2.43 -0.31 2.60; O -3.44 0.98 0.13"}, "highest_top": {"distance_from_the_lowest_site_Å": 6.6, "film's_bonds_changed_since_then": {"broken": {"Ga–O": 7}, "made": {"Ga–O": 5}}, "neighbours_Å": "O 1.81, O 1.87, O 1.92, O 1.96", "guest's_Bader_charge_e": 1.93, "cell's_moment_μB": 0, "film's_strain_energy_eV": 7.12, "atoms_within_3.6_Å_of_the_guest_xyz": "O -0.19 -1.76 0.40; O -0.51 1.51 -0.97; O 1.60 -0.32 -1.02; O -1.03 0.87 1.42; Ga -2.15 1.39 -0.03; Ga 1.77 -2.03 0.09; O -0.68 -1.28 -2.37; O -2.69 -0.32 -0.69; O 1.27 -1.03 2.44; Ga 0.96 2.19 -1.83; Ga -0.73 -2.73 -1.10; O 1.41 1.71 2.12; Ga 1.01 -0.68 -2.87; Ga -0.25 2.56 1.78; Ga -0.49 -0.70 3.16; O 2.43 2.16 -0.71; Ga 3.47 0.61 -0.36"}, "hops": [{"top_eV": 2.32, "neighbours_at_the_top_Å": "O 1.80, O 1.80, O 1.83, O 2.40", "next_site_eV": 1.13, "neighbours_there_Å": "O 1.83, O 1.87, O 1.90, O 1.93, O 2.24", "guest_moves_Å": 5.1, "film's_largest_move_Å": 1.4, "lesser_sites_passed": 9}, {"top_eV": 3.06, "neighbours_at_the_top_Å": "O 1.76, O 1.85, O 1.87, O 1.92", "next_site_eV": 2.28, "neighbours_there_Å": "O 1.80, O 1.89, O 1.96, O 2.01, O 2.08", "guest_moves_Å": 0.2, "film's_largest_move_Å": 2.6}, {"top_eV": 3.16, "neighbours_at_the_top_Å": "O 1.76, O 1.84, O 1.89, O 1.97", "next_site_eV": 1.13, "neighbours_there_Å": "O 1.83, O 1.89, O 1.90, O 1.94, O 2.25", "guest_moves_Å": 2.3, "film's_largest_move_Å": 1.3, "lesser_sites_passed": 2}, {"top_eV": 1.67, "neighbours_at_the_top_Å": "O 1.81, O 1.85, O 1.88, O 2.16, O 2.22", "next_site_eV": 1.02, "neighbours_there_Å": "O 1.84, O 1.92, O 1.93, O 1.95, O 1.96", "guest_moves_Å": 1.0, "film's_largest_move_Å": 0.9}, {"top_eV": 3.77, "neighbours_at_the_top_Å": "O 1.81, O 1.87, O 1.92, O 1.96", "next_site_eV": 0.9, "neighbours_there_Å": "O 1.86, O 1.87, O 1.87, O 1.94, O 2.02", "guest_moves_Å": 4.4, "film's_largest_move_Å": 2.0, "lesser_sites_passed": 10}, {"top_eV": 3.48, "neighbours_at_the_top_Å": "O 1.80, O 1.83, O 1.85, O 2.28", "next_site_eV": 1.86, "neighbours_there_Å": "O 1.83, O 1.84, O 1.91, O 1.95, O 2.01", "guest_moves_Å": 2.9, "film's_largest_move_Å": 2.7, "lesser_sites_passed": 5}], "film's_bonds_changed_at_the_end": {"broken": {"Ga–O": 6}, "made": {"Ga–O": 4}}, "lasting_change_in_the_film_eV": 0.32}}, "cell 2": {"search": "31 paths that a learned potential proposed, 1170 pulls and 32 bands met 678 sites and 194 converged saddles, in 55,195 force calls, of which the last 4,013 gained little or nothing. It had gone on from a lower site that was found after it first ended.", "barrier_eV": {"r²SCAN": 3.12, "r²SCAN+rVV10": 3.09, "PBEsol": 2.88, "HSE06": 3.28, "DD-PBE0": 3.36}, "r²SCAN": {"lowest_site": {"film's_bonds_changed": {"broken": {"Ga–O": 22}, "made": {"Ga–O": 17}}, "neighbours_Å": "O 1.83, O 1.86, O 1.87, O 1.89", "guest's_Bader_charge_e": 2.0, "cell's_moment_μB": 0, "film's_strain_energy_eV": 4.75, "atoms_within_3.6_Å_of_the_guest_xyz": "O -0.84 0.06 -1.62; O 1.32 1.30 0.03; O 0.04 -1.85 0.26; O -0.92 0.28 1.62; O 2.48 -0.78 1.41; Ga 1.27 -2.20 1.53; O 1.51 -1.17 -2.27; Ga -2.76 0.14 1.37; O -2.91 1.24 -0.13; Ga 3.12 0.76 0.46; Ga -0.23 -1.02 -3.09; Ga -2.54 0.69 -1.98; Ga 1.26 3.01 -0.64; Ga -0.71 -3.16 -0.85; Ga -0.37 -0.16 3.41"}, "highest_top": {"distance_from_the_lowest_site_Å": 7.1, "film's_bonds_changed_since_then": {"broken": {"Ga–O": 9}, "made": {"Ga–O": 9}}, "neighbours_Å": "O 1.79, O 1.89, O 1.90, O 2.39", "guest's_Bader_charge_e": 1.92, "cell's_moment_μB": 0, "film's_strain_energy_eV": 5.36, "atoms_within_3.6_Å_of_the_guest_xyz": "O 1.31 0.07 -1.22; O 0.45 -1.46 1.12; O -1.38 1.30 0.12; O -1.96 -1.33 0.27; O 0.80 2.10 1.73; Ga 2.83 -0.55 -0.37; O -0.06 -2.58 -1.36; O 0.85 2.79 -0.66; Ga -2.98 0.21 0.30; Ga -1.26 -2.11 1.93; Ga -1.01 2.33 1.96; O 2.90 -0.18 1.42; Ga -0.97 3.01 -1.00; O -1.34 0.71 2.95; Ga 1.06 -3.24 0.03; Ga -1.92 -2.53 -1.26; Ga 1.82 -1.52 2.55"}, "hops": [{"top_eV": 2.1, "neighbours_at_the_top_Å": "O 1.83, O 1.85, O 1.91, O 1.95, O 2.42", "next_site_eV": 1.39, "neighbours_there_Å": "O 1.80, O 1.83, O 1.86, O 1.88", "guest_moves_Å": 1.1, "film's_largest_move_Å": 2.0, "lesser_sites_passed": 1}, {"top_eV": 2.4, "neighbours_at_the_top_Å": "O 1.78, O 1.82, O 1.85", "next_site_eV": 0.06, "neighbours_there_Å": "O 1.81, O 1.85, O 1.88, O 1.96", "guest_moves_Å": 2.5, "film's_largest_move_Å": 2.6, "lesser_sites_passed": 2}, {"top_eV": 3.12, "neighbours_at_the_top_Å": "O 1.79, O 1.89, O 1.90, O 2.39", "next_site_eV": 1.4, "neighbours_there_Å": "O 1.81, O 1.93, O 1.94, O 1.98", "guest_moves_Å": 6.2, "film's_largest_move_Å": 2.0, "lesser_sites_passed": 7}, {"top_eV": 3.06, "neighbours_at_the_top_Å": "O 1.85, O 1.86, O 1.93, O 1.99", "next_site_eV": 1.81, "neighbours_there_Å": "O 1.77, O 1.85, O 1.85, O 1.89", "guest_moves_Å": 2.8, "film's_largest_move_Å": 2.1, "lesser_sites_passed": 4}, {"top_eV": 2.69, "neighbours_at_the_top_Å": "O 1.78, O 1.84, O 1.88, O 2.15, O 2.27", "next_site_eV": 0.9, "neighbours_there_Å": "O 1.87, O 1.89, O 1.90, O 1.95, O 2.02", "guest_moves_Å": 3.4, "film's_largest_move_Å": 2.7, "lesser_sites_passed": 5}, {"top_eV": 2.23, "neighbours_at_the_top_Å": "O 1.78, O 1.81, O 1.81, O 2.24", "next_site_eV": 1.84, "neighbours_there_Å": "O 1.79, O 1.81, O 1.88, O 1.89", "guest_moves_Å": 2.2, "film's_largest_move_Å": 1.0, "lesser_sites_passed": 1}], "film's_bonds_changed_at_the_end": {"broken": {"Ga–O": 13}, "made": {"Ga–O": 16}}, "lasting_change_in_the_film_eV": -1.92}}}, "doubts": ["Some of these results are doubtful; see the notes after them."], "notes_on_the_results": {"doubts": ["In cell 1 the guest leaves the film damaged, so a lower way probably exists, which may be a collective one."]}, "run_times": ["further relaxations at one charge, in r²SCAN at the searches' cutoff, in our DFT code, 2 runs (106 atoms): 2,014 to 2,581 s each on 8 vCPUs (Intel Xeon).", "a stretch of the search for hops, in r²SCAN at the searches' cutoff, in our DFT code, 5 runs (106 atoms): 2,685 to 7,890 s each on 16 vCPUs (AMD EPYC, AMD EPYC 9755, Intel Xeon).", "searches for saddles and their ends with a learned potential, and not DFT, 6 runs (106 atoms): 261 to 757 s each on one shared H100.", "saddles from proposed paths, in r²SCAN at the searches' cutoff, in our DFT code, 2 runs (106 atoms): 4,306 to 5,560 s each on 8 vCPUs (AMD EPYC, Intel Xeon).", "single points in r²SCAN, with the search for lower states, in our DFT code, 9 runs (105 to 106 atoms): 95 to 314 s each on 8 vCPUs (AMD EPYC, AMD EPYC 9755, Intel Xeon).", "single points in r²SCAN, then r²SCAN+rVV10, then PBEsol, with the search for lower states, in our DFT code, 5 runs (106 atoms): 78 to 147 s each on 8 vCPUs (AMD EPYC, AMD EPYC 9755).", "single points in HSE06, then DD-PBE0, with the search for lower states, in our DFT code, 5 runs (106 atoms): 14 to 33 s each on one H100.", "relaxations of the film with the guest taken out, in r²SCAN at the searches' cutoff, in our DFT code, 3 runs (105 atoms): 230 to 508 s each on 4 vCPUs (AMD EPYC 9755).", "bands that could complete a lower chain, in r²SCAN at the searches' cutoff, in our DFT code, 3 runs (106 atoms): 36 to 57 s each on one H100.", "a stretch of the search for hops, in r²SCAN at the searches' cutoff, in our DFT code, 4 runs (106 atoms): 337 to 2,116 s each on one H100.", "saddles from proposed paths, in r²SCAN at the searches' cutoff, in our DFT code (106 atoms): 189 s on one H100."]}